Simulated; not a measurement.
{"formula": "BaMgPd2", "space_group": "R-3m", "property": "Bader charges", "method": {"name": "r²SCAN, with Bader's analysis of the density", "program": "our DFT code", "known_error": "In our tests on over 100 crystals, our DFT code's and VASP's mean charges of an element differed by 0.01 e in the median, and by about 0.3 e at most, in perchlorates, where our DFT code's match a calculation with all the electrons."}, "notes": ["A Bader charge is not an oxidation state: in a salt it's usually smaller, and in an alloy it also counts how the atoms share the space.", "Our own script averages the atoms' charges, and gives any maximum of the density on a bond between two like atoms of a non-metal or metalloid to those atoms.", "Electrons between the atoms, as in an electride, count as an atom's unless the density has a maximum there."], "structure": {"cell": {"a": 4.585, "c": 16.581}, "sites": [["Ba", "3a", 0, 0, 0], ["Mg", "3b", 0, 0, 0.5], ["Pd", "6c", 0, 0, 0.1961]], "relaxed_in": "r²SCAN", "starting_structure": "a calculated one from the Alexandria database"}, "values": {"mean_charges_e": {"Ba": 1.22, "Mg": 1.43, "Pd": -1.33}, "mean_basin_volumes_Å3": {"Ba": 29.6, "Mg": 8.5, "Pd": 31.3}}, "ground_state": {"method": "r²SCAN", "program": "our DFT code", "energy_above_hull_meV_per_atom": 72, "magnetic_order": "none"}, "run_times": {"this_property": ["Our DFT code, r²SCAN single point with Bader charges (4 atoms, 2,560 k-points): 24 s on 4 vCPUs (AMD EPYC)."]}}